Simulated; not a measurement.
{"formula": "Sr3IrO6", "space_group": "R-3", "property": "band gap and magnetic moments under pressure", "method": {"name": "r²SCAN, from cells of slightly less and more volume with the shape and atoms relaxed, at 0 K", "program": "dft", "known_error": "In our tests of r²SCAN on nine mostly stiff crystals without moments, the gap's dE/d ln V was on average 1.0 eV from the measured one and its dE/dP 7 meV per GPa, though a soft crystal's error per GPa can be many times that, and those tests say nothing of a magnet's slopes."}, "notes": ["The slopes leave out spin–orbit coupling, which can change them.", "The remaining notes are on the crystal's structure and ground state.", "With spin–orbit coupling a gap in r²SCAN is usually too narrow, so it needn't be nearer the real one than the gap without.", "The magnetic orders were compared without spin–orbit coupling, which is strong on Ir, and can change which is lowest.", "r²SCAN can choose the wrong magnetic order, or give one to a crystal that really has none."], "caution": "Some of these results are doubtful; see the notes after them.", "values": {"gap_slope_with_pressure_meV_per_GPa": -10.6, "gap_slope_with_log_volume_eV": 1.05, "least_direct_gap_slope_with_log_volume_eV": 0.49, "log_moment_slope_with_log_volume": 0.08, "hydrostatic_bulk_modulus_GPa": 99.5}, "structure": {"cell": {"a": 9.841, "c": 11.389}, "sites": [["Sr", "18f", 0.0409, 0.27, 0.2039], ["Ir", "3a", 0, 0, 0], ["Ir", "3b", 0, 0, 0.5], ["O", "18f", 0.0261, 0.1724, 0.9014], ["O", "18f", 0.0255, 0.1768, 0.4059]], "relaxed_in": "r²SCAN", "starting_structure": "a calculated one from the Alexandria database"}, "ground_state": {"method": "r²SCAN", "program": "dft", "energy_above_hull_meV_per_atom": 38, "band_gap_eV": 0.93, "band_gap_with_spin_orbit_eV": 0.79, "magnetic_order": "ferrimagnetic"}, "notes_on_the_results": {"notes": ["With 2% less and more volume (steps of 0.02 in ln V), and the shape and atoms relaxed, in the same magnetic order, the pressure changes by +2.08 and −1.90 GPa, which is a bulk modulus of 99.5 GPa. Each 1% of volume changes a by 0.27% and c by 0.45%.", "The r²SCAN gap changes by −22 meV when squeezed and by +20 meV when stretched, so dE/d ln V is 1.05 eV and dE/dP is −10.6 meV per GPa.", "The least direct gap changes by −10 meV when squeezed and by +9 meV when stretched, so its dE/d ln V is 0.49 eV and its dE/dP is −5.0 meV per GPa.", "The integral of the spin density's size, which is 0.30 μB per atom, changes by −0.17% when squeezed and by +0.16% when stretched, so d ln m/d ln V is 0.08.", "A slope of under 1 eV in the volume is within the method's error, so even its sign is unsure.", "The remaining notes are on the crystal's structure and ground state.", "The crystal lies 38 meV per atom above another structure of this formula, one built by analogy with a form of Sr₃WO₆, in space group P1.", "Its opposed Ir moments are equal, as in an antiferromagnet, and it counts as ferrimagnetic only because no symmetry relates their sites.", "Without a U, the gap in r²SCAN of a compound with moments on an open d shell can be several times too narrow."]}, "run_times": {"this_property": ["r²SCAN relaxation in a fixed cell, 5 runs (20 atoms, 128 k-points, spin-polarised): from 15 s (1 step) to 31 s (4 steps) on 16 vCPUs (AMD EPYC), summing to 2.0 min.", "r²SCAN single point with band energies, 3 runs (20 atoms, 128 k-points, bands at 28 k-points, spin-polarised): 17 to 23 s each on 16 vCPUs (AMD EPYC), summing to 60 s.", "Together these used 48 vCPU-minutes."]}}